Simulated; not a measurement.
{"formula": "ZnB3O4(OH)3", "space_group": "P2_1/c", "property": "Bader charges", "method": {"name": "r²SCAN, with Bader's analysis of the density", "program": "our DFT code", "known_error": "In our tests on over 100 crystals, our DFT code's and VASP's mean charges of an element differed by 0.01 e in the median, and by about 0.3 e at most, in perchlorates, where our DFT code's match a calculation with all the electrons."}, "notes": ["Sites are numbered by element in the order of the structure's list, and are given only where an element's atoms differ by 0.05 e or more.", "A Bader charge is not an oxidation state: in a salt it's usually smaller, and in an alloy it also counts how the atoms share the space.", "Our own script averages the atoms' charges, and gives any maximum of the density on a bond between two like atoms of a non-metal or metalloid to those atoms.", "The remaining notes are on the crystal's structure and ground state.", "The gap in r²SCAN is typically 20 to 30% too narrow, by our tests."], "values": {"mean_charges_e": {"Zn": 1.41, "H": 0.64, "B": 2.44, "O": -1.52}, "charges_of_unlike_sites_e": {"O1": -1.58, "O2": -1.39, "O3": -1.62, "O4": -1.62, "O5": -1.42, "O6": -1.62, "O7": -1.4}, "mean_basin_volumes_Å3": {"Zn": 10.5, "H": 1.7, "B": 1.3, "O": 14.6}}, "structure": {"cell": {"a": 6.839, "b": 9.768, "c": 8.658, "beta": 122.05}, "sites": [["Zn", "4e", 0.222, 0.2145, 0.1532], ["H", "4e", 0.2218, 0.0784, 0.4], ["H", "4e", 0.3007, 0.0274, -0.0259], ["H", "4e", 0.4316, 0.6587, 0.7874], ["B", "4e", 0.107, 0.6632, 0.2123], ["B", "4e", 0.2345, 0.6717, 0.9858], ["B", "4e", 0.4215, 0.5106, 0.2499], ["O", "4e", 0.0776, 0.7095, 0.0331], ["O", "4e", 0.1281, 0.1531, 0.321], ["O", "4e", 0.2274, 0.7236, 0.8379], ["O", "4e", 0.2273, 0.5351, 0.2684], ["O", "4e", 0.3563, 0.0654, 0.0968], ["O", "4e", 0.395, 0.5746, 0.0864], ["O", "4e", 0.4502, 0.1392, 0.7415]], "relaxed_in": "r²SCAN", "starting_structure": "a measured one from the Crystallography Open Database"}, "ground_state": {"method": "r²SCAN", "program": "our DFT code", "energy_above_hull_meV_per_atom": 1, "magnetic_order": "none"}, "run_times": {"this_property": ["Our DFT code, r²SCAN single point with Bader charges (56 atoms, 80 k-points): 42 s on 16 vCPUs (AMD EPYC)."]}}